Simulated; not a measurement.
{"fragment": "SiHBr", "formula": "SiHBr", "face": "Mo₅Si₃(110)", "about": "Part of a network of reactions for the thermal atomic layer deposition of Mo5Si3 on itself. The slab was cut from the crystal at rev-vdW-DF2's lattice (a = 9.661, c = 4.905 Å), and is 6.8 Å thick, with its lowest 39% of atoms held and Si outermost. In rev-vdW-DF2 it had the lowest surface energy of 18 endings of 3 low-index faces that aren't polar, each in its smallest cell, at chemical potentials midway between those of the film's equilibria with its two neighbouring solids. In rev-vdW-DF2's tests of this slab with Cl, CO and an adatom, a finer k-mesh than the energies' moved an energy of adsorption by up to 0.01 eV (0.7%), a wider cell (where the site was the same) by 0.010 eV (0.5%), and more held layers by 0.11 eV (5.8%), where the percentages are of those energies' mean size.", "method": "Plane-wave PAW DFT. rev-vdW-DF2 made the structures and vibrations, from starts that learned potentials proposed, and r²SCAN+rVV10, optB88-vdW and RPBE are single points on those structures. optB88-vdW is close kin to rev-vdW-DF2, so their agreement shows little, and RPBE has no dispersion, so it binds large fragments too weakly. A star marks what is adsorbed. Each fragment is alone in its cell on a clean face, where a film that grows is crowded and rough. Energies are electronic, with no zero-point energy unless they say so. The slab is Mo30Si24, with its lowest 21 atoms held, in a cell of 1.01 nm² by 22.5 Å, with a dipole correction. Its k-mesh is 2×2 shifted for structures and 3×3 for energies, which are extrapolated from a Gaussian smearing of 0.2 eV. Each energy had a search for lower electronic states. rev-vdW-DF2's also tested for a magnet, and the other methods have spin only where it found one. Free molecules and solids were relaxed in rev-vdW-DF2 too, in cells and meshes of their own, and each method has one cutoff for them and the slab. Atoms count as bonded within 1.22 times the sum of their covalent radii plus 0.1 Å, and hollows of different stacking aren't told apart. Wavenumbers are with the slab held still, so by the reduced mass the stretch of a bond to one of its atoms is too low, by up to about half where that atom is much the lighter.", "search": "The learned potential PET-MAD relaxed 40 starts, which were made by docking it at random sites. It then tried 16 changes to the lowest. Another learned potential relaxed 96 more starts. DFT relaxed 5 of the proposed structures.", "known_errors": ["Against 9 binding energies of H, O and small molecules on Ru, Rh and Ir, derived from measurements, the mean absolute error was 0.33 eV (29% of the mean size) in rev-vdW-DF2, 0.49 (43%) in r²SCAN+rVV10, 0.33 (29%) in optB88-vdW and 0.29 (25%) in RPBE. In rev-vdW-DF2, all of them were too strong. RPBE's error is mostly that of NH₃ and two alkanes, which it binds too weakly or not at all. In rev-vdW-DF2, 7 differences between them of over 0.2 eV (0.61 on average) were 25% off, and 100% had the right sign. So rev-vdW-DF2 missed our pass mark (0.2 eV and 25%, with differences under 50% off and 85% right in sign). Trends between faces are barely tested. No measured case had a halogen, a precursor or a large ligand, or was on Mo or a compound.", "A random 75 early fragments were searched again, about three times as hard and from another seed. In rev-vdW-DF2 that found a state over 0.1 eV lower (3% of a mean formation energy) in 6 of them, by at most 0.8 eV. The larger ones among them had had about 50 to 65 starts on PET-MAD, where later ones have 112."], "first_starts_that_became_something_else_on_PET-MAD": {"SiH* + Br*": 13, "SiBr* + H*": 1}, "formation_energy_eV": {"reaction": "SiH4(g) + HBr(g) → SiHBr* + 2 H2(g)", "rev-vdW-DF2": -1.85, "r²SCAN+rVV10": -1.87, "optB88-vdW": -1.84, "RPBE": -1.19, "range": "0.68 eV, 40% of their mean size (0.03 eV without RPBE)", "signs": "agree"}, "in_rev-vdW-DF2": {"bonded": "Si to 2 Mo", "bonds_to_the_slab_Å": {"Si1–Mo(s)": [2.51, 2.51]}, "own_bonds_Å": {"Si1–H2": 1.5, "Si1–Br3": 2.29}, "bader_charge_e": -0.2, "bader_charges_e": {"Si1": 1.1, "H2": -0.63, "Br3": -0.66}, "work_function_eV": {"clean": 4.92, "with_it": 5.28}, "d_band_centre_of_the_bonded_atoms_when_clean_eV": -0.32, "largest_move_of_a_slab_atom_Å": 0.14, "wavenumbers_cm-1": "27 37 87 190 274 394 476 734 2089", "poses_and_their_eV_above_it_on_the_structures_mesh": [["Si to 2 Mo", 0.0], ["Si to 2 Mo and 1 Si; H to 1 Mo", 0.14]], "structure_Å": "Si1 0.00 0.00 1.20; H2 -0.83 0.77 2.18; Br3 1.34 -1.24 2.58; Mo(s) 1.01 0.97 -0.88; Mo(s) -0.89 -1.08 -0.88"}, "run_times": ["a search for a fragment's poses with the learned potential PET-MAD (57 atoms): 147 s on 16 vCPUs (AMD EPYC).", "relaxations with a learned potential, and not DFT (57 atoms): 11 s on one shared H100.", "rev-vdW-DF2 relaxation of a slab, 6 runs (54 to 57 atoms): 20 to 94 s each on 16 vCPUs (AMD EPYC, Intel Xeon).", "rev-vdW-DF2 single point on a slab, with a search for lower electronic states, 3 runs (54 to 57 atoms): 14 to 130 s each on 16 vCPUs (AMD EPYC, Intel Xeon).", "r²SCAN+rVV10 single point on a slab, with a search for lower electronic states, 2 runs (54 to 57 atoms): 105 to 176 s each on 16 vCPUs (Intel Xeon).", "optB88-vdW single point on a slab, with a search for lower electronic states, 2 runs (54 to 57 atoms): 19 to 32 s each on 16 vCPUs (AMD EPYC).", "RPBE single point on a slab, with a search for lower electronic states, 2 runs (54 to 57 atoms): 16 to 28 s each on 16 vCPUs (AMD EPYC).", "rev-vdW-DF2 force constants of an adsorbate by finite differences in the DFT code (57 atoms): 170 s on 16 vCPUs (Intel Xeon)."]}